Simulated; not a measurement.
{"formula": "K2GeSeS2", "space_group": "C2/m", "property": "effective masses", "method": {"name": "r²SCAN+rVV10 without spin–orbit coupling or phonons, as the bare bands' conductivity masses, averaged over each edge's carriers at 300 K", "program": "The DFT code and BoltzTraP2 26.3.1", "known_error": "In our tests against HSE06 with spin–orbit coupling, r²SCAN's mean masses were 8% off for the electrons of 12 semiconductors and 13% off for the holes of nine, which were mostly too light."}, "notes": ["A carrier's mass is the harmonic mean over directions.", "The distance to the next band is the least at one k-point, among the states within 0.1 eV of the edge.", "Coordinates of k are in the reciprocal axes of the conventional cell.", "The remaining notes are on the crystal's structure and ground state.", "The gap in r²SCAN+rVV10 is typically 20 to 30% too narrow, by our tests."], "structure": {"cell": {"a": 13.159, "b": 6.72, "c": 9.49, "beta": 125.55}, "sites": [["K", "4i", 0.0801, 0, 0.3676], ["K", "4i", 0.298, 0, 0.1704], ["Ge", "4i", 0.3779, 0, 0.8128], ["Se", "4i", 0.3887, 0, 0.5801], ["S", "4g", 0, 0.2489, 0], ["S", "4i", 0.1987, 0, 0.7729]], "relaxed_in": "r²SCAN+rVV10", "starting_structure": "a calculated one from the Open Quantum Materials Database"}, "values": {"electron_mass_mₑ": 0.96, "electron_masses_by_direction_mₑ": {"along b": 0.7, "at 11° from the normal to the ab plane": 0.83, "at 11° from a": 2.1}, "electron_density_of_states_mass_mₑ": 1.0, "effective_density_of_conduction_states_at_300_K_per_cm3": 2.6e+19, "conduction_bottom_at": "zone-boundary point k = (1, 0, −0.5)", "distance_to_the_next_conduction_band_eV": 0.85, "hole_mass_mₑ": 1.8, "hole_masses_by_direction_mₑ": {"along b": 1.2, "at 10° from the normal to the ab plane": 1.6, "at 10° from a": 4.4}, "hole_density_of_states_mass_mₑ": 1.9, "effective_density_of_valence_states_at_300_K_per_cm3": 6.5e+19, "valence_top_at": "zone-boundary point k = (1, 0, 0)", "distance_to_the_next_valence_band_eV": 0.2}, "ground_state": {"method": "r²SCAN+rVV10", "program": "dft", "energy_above_hull_meV_per_atom": 0, "magnetic_order": "none"}, "run_times": {"this_property": ["r²SCAN+rVV10 single point with band energies, 5 runs (12 atoms, 36 k-points): from 5 s (bands at 50 k-points) to 20 s (bands at 320 k-points) on 16 vCPUs, summing to 62 s.", "BoltzTraP2, band interpolation and Boltzmann transport (12 atoms, 5 bands, 504 irreducible k-points): 5 s on 4 vCPUs (Intel Xeon).", "Together these used 17 vCPU-minutes."]}}